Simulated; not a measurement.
{"material": "amorphous Ga₂₈Sb₁₂Se₆₀", "nominal_atomic_percent": {"Ga": 28.0, "Sb": 12.0, "Se": 60.0}, "how_its_cells_were_made": "A learned potential (a NEP) cooled 6 melts of about 100 atoms (starting temperature 1200 K) at 0.7 K/ps, under 0.3 GPa, and another, PET-MAD, annealed them. VASP, in r²SCAN+rVV10 without spin, then relaxed each glass's atoms and volume at 0 K. The melts were cooled under a load, which was chosen to bring six trial glasses near their measured densities. So fast a quench leaves more disorder than a real glass has, and the composition may really crystallise or unmix.", "cell": "Number 6 of 6. One cell's values scatter about the glass's.", "atoms_in_the_cell": {"Ga": 28, "Sb": 12, "Se": 60}, "structure": {"method": "A learned potential's quench, last relaxed in r²SCAN+rVV10 by our DFT code.", "cubic_cell_side_angstrom": 14.08, "positions_angstrom": {"Ga": [[1.59, 0.62, 12.62], [7.23, 6.75, 12.73], [4.08, 9.62, 3.94], [11.23, 6.02, 3.59], [6.83, 13.09, 8.82], [13.68, 3.75, 12.2], [7.17, 10.24, 10.89], [1.98, 9.19, 1.04], [0.17, 12.59, 10.14], [2.14, 2.37, 4.5], [8.12, 0.53, 6.25], [5.63, 9.98, 0.44], [10.64, 5.73, 0.21], [0.01, 0.16, 2.02], [10.97, 2.62, 5.72], [8.09, 1.53, 9.94], [9.19, 3.39, 12.88], [0.94, 2.0, 8.68], [2.43, 3.8, 0.41], [4.35, 6.62, 1.71], [4.19, 13.2, 5.85], [2.84, 3.62, 10.67], [7.88, 4.33, 7.28], [3.25, 10.82, 11.24], [9.83, 11.14, 4.7], [0.29, 11.38, 13.5], [3.17, 10.45, 6.99], [12.58, 9.95, 10.62]], "Sb": [[13.81, 5.62, 6.79], [13.61, 13.55, 6.5], [13.16, 10.55, 3.76], [2.17, 7.21, 9.84], [6.45, 13.05, 3.0], [4.19, 4.56, 7.28], [11.08, 8.38, 7.01], [5.76, 1.8, 3.68], [7.66, 13.4, 12.79], [8.12, 8.25, 3.07], [10.35, 7.37, 11.0], [12.19, 3.0, 1.46]], "Se": [[0.86, 5.26, 13.51], [3.3, 2.3, 12.74], [6.41, 0.96, 1.34], [13.45, 1.43, 12.51], [7.24, 7.86, 10.59], [4.53, 4.3, 1.36], [9.54, 1.2, 11.91], [12.99, 7.29, 8.54], [3.27, 4.4, 4.78], [11.48, 3.76, 7.83], [12.78, 7.32, 5.0], [8.54, 2.78, 5.44], [10.91, 10.94, 2.58], [3.71, 10.75, 1.8], [7.01, 3.47, 9.28], [12.34, 6.52, 1.57], [6.12, 0.25, 10.81], [1.08, 2.41, 2.25], [9.02, 11.61, 11.62], [9.12, 13.99, 8.4], [11.76, 0.48, 1.74], [4.14, 5.63, 10.55], [5.83, 0.45, 7.06], [10.4, 9.63, 9.54], [8.76, 13.37, 4.25], [0.56, 12.76, 3.85], [5.53, 7.63, 3.64], [11.28, 4.61, 12.14], [5.18, 7.71, 13.76], [1.73, 9.56, 12.63], [3.48, 0.4, 3.91], [7.59, 10.84, 1.31], [5.38, 11.21, 12.38], [0.12, 10.55, 8.98], [11.6, 11.02, 6.37], [13.2, 0.45, 9.1], [6.27, 5.91, 6.53], [3.23, 1.85, 9.08], [11.39, 0.32, 5.51], [7.05, 4.39, 12.7], [9.31, 7.65, 13.6], [0.51, 4.12, 9.9], [1.59, 13.18, 0.42], [3.78, 9.34, 9.29], [2.53, 12.7, 7.45], [12.23, 3.81, 4.03], [2.09, 7.15, 2.14], [2.1, 9.26, 5.22], [5.25, 11.02, 5.58], [8.35, 9.41, 5.37], [12.66, 8.07, 12.04], [12.66, 12.07, 11.98], [8.93, 5.91, 4.02], [13.75, 9.86, 1.17], [2.42, 6.58, 7.31], [0.44, 1.99, 6.23], [9.92, 5.53, 7.84], [2.41, 13.12, 10.85], [9.57, 3.68, 1.19], [6.62, 10.81, 8.64]]}}, "density": {"method": "The volume that VASP's r²SCAN+rVV10 gave after the learned potential's quench.", "known_error": "It was about 4% under the measured density in 32 chalcogenide glasses and films.", "g_per_cm3": 4.85}, "thermal_conductivity": {"method": "Calculated by the harmonic theory of Allen and Feldman, in r²SCAN+rVV10 without spin, by our plane-wave PAW DFT code. That relaxed the cell's atoms again at its volume, to 0.003 eV/Å, and found its force constants by perturbation theory, at 420 eV and Γ. They were interpolated to 4×4×4 wavevectors, with the long-ranged forces of the Born charges. A mode's diffusivity sums its couplings to the others by the heat flux, and we gave that sum's delta function a Gaussian's standard deviation of 0.42 meV, which is four spacings of the lower half of the modes. The modes have Bose–Einstein statistics, and the structure is frozen at every temperature. Anharmonicity, the long free paths of sound waves, any electrons' heat and a film's interfaces are left out.", "known_error": "It usually reads low, and it failed its check on changes. For about 35 chalcogenide glasses and films at room temperature, it gave a median of about 0.75 of the measured value, and 0.6 to 1.15 for eight in ten. Most bulk selenides read about 0.7, as did Ge₂Sb₂Te₅, the best-measured film, while one laboratory's films and two Te-rich glasses mostly read high. It followed the changes among bulk Ge–Ga–Se glasses, but among like tellurides it did worse than assuming none. Other temperatures are unchecked, and many such glasses soften or crystallise below 600 K.", "at_300_k_w_per_m_k": 0.201, "along_x_y_and_z_at_300_k_w_per_m_k": [0.177, 0.215, 0.209], "by_temperature_w_per_m_k": {"100 K": 0.174, "150 K": 0.189, "200 K": 0.195, "250 K": 0.199, "300 K": 0.201, "400 K": 0.203, "500 K": 0.203, "600 K": 0.204}}, "dielectric_response": {"method": "Perturbation theory in r²SCAN+rVV10 by our DFT code, on one shifted k-point, with the ions' part from the harmonic modes at Γ. One soft mode can dominate that part in a cell.", "known_error": "These weren't checked against measurements, and defect levels in a quenched cell's gap can inflate them. In 99 chalcogenide cells the electronic constant was a median 6% above that of a method in VASP, and the static one 9%.", "electronic_dielectric_constant": 7.9, "static_dielectric_constant": 16.5, "mean_born_charges_e": {"Ga": 2.54, "Sb": 3.12, "Se": -1.81}}, "run_times": ["r²SCAN+rVV10 relaxation, perturbation theory with a field and Allen–Feldman sums in our DFT code (100 atoms): 3,442 s on 16 vCPUs (AMD EPYC)."]}